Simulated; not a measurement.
{"formula": "Ba3Bi2PuO9", "space_group": "P-3m1", "property": "band gap", "method": {"name": "HSE06, without phonons or spin–orbit coupling", "program": "dft", "known_error": "We have no test on such magnets, and in our tests on four magnetic dioxides of actinides HSE06 missed the measured gap by 0.3 eV on average."}, "notes": ["Whether the gap is direct is judged in the zone of the magnetic cell, which is twice as large as the crystal's primitive cell and folds its bands.", "Spin–orbit coupling, which is left out, may narrow or close this gap.", "In our tests on 266 insulators with bismuth, it took 0.45 eV off the gap in the median, and up to 1.7.", "HSE06 with spin–orbit coupling isn't set up here for magnets.", "The remaining notes are on the crystal's structure and ground state.", "A partly filled 5f shell has several states in r²SCAN, and a calculation can end in one that is up to 0.1 eV per atom above the lowest, with another gap and another ranking of the magnetic orders.", "r²SCAN puts the filled 5f levels of plutonium too high and the empty ones too low, so the real gap may be much wider than r²SCAN's, as it was by 1.5 to 2 eV in our tests of three dioxides.", "The ground state's two gaps alone don't show whether spin–orbit coupling has inverted the bands.", "r²SCAN can choose the wrong magnetic order, or give one to a crystal that really has none."], "caution": "The crystal's structure or ground state is in some doubt; see the notes after the results.", "values": {"band_gap_eV": 0.86, "gap_type": "indirect", "least_direct_gap_eV": 0.99, "band_gap_with_spin_orbit_eV": null}, "structure": {"cell": {"a": 6.265, "c": 7.643}, "sites": [["Ba", "1a", 0, 0, 0], ["Ba", "2d", "1/3", "2/3", 0.3183], ["Bi", "2d", "1/3", "2/3", 0.8337], ["Pu", "1b", 0, 0, 0.5], ["O", "3e", 0.5, 0, 0], ["O", "6i", 0.154, 0.846, 0.6601]], "relaxed_in": "r²SCAN", "starting_structure": "a calculated one from the Alexandria database"}, "ground_state": {"method": "r²SCAN", "program": "dft", "energy_above_hull_meV_per_atom": 56, "band_gap_eV": 0.2, "band_gap_with_spin_orbit_eV": 0.18, "magnetic_order": "antiferromagnetic"}, "notes_on_the_results": {"notes": ["The remaining notes are on the crystal's structure and ground state.", "The ground state's moments on plutonium are the spins alone, without the orbital moments that spin–orbit coupling brings. The real moments on plutonium, and their order, may be quite different, or they may vanish."]}, "run_times": {"this_property": ["HSE06 single point with band energies, 4 runs (30 atoms, 18 k-points, spin-polarised): from 66 min (bands at 6 k-points) to 86 min (bands at 7 k-points) on 16 vCPUs (Intel Xeon), summing to 4.8 h.", "PBEsol+U single point, 5 runs (30 atoms, 8 k-points, spin-polarised): 55 s to 2.5 min each on 4 vCPUs (Intel Xeon), summing to 8.7 min.", "PBEsol+U search for the lowest filling of the orbitals (30 atoms, 8 k-points, spin-polarised, light settings): 18 min on 4 vCPUs (Intel Xeon).", "HSE06 single point (30 atoms, 18 k-points, spin-polarised): 34 min on 16 vCPUs (Intel Xeon).", "Together these used 88 vCPU-hours."]}}